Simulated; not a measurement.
{"series": "Ions by the loss of dmbd from Fe(dmbd)(CO)ₙ, in the gas", "what_changes": "the number of CO ligands, n", "about": "These values are gathered from the members' own records, and the series may have further members that aren't given here. A pair of members is compared in the methods that have both. The methods disagree on it if two put it in opposite orders, each by more than any stated margin, and it's otherwise too close to tell if one is within that margin. Signs are counted likewise. A percentage is null where the mean size is within the margin. Agreement between methods doesn't show that they're right.", "quantities": [{"quantity": "the threshold at 0 K of dissociative ionisation, in eV", "methods_and_checks": ["A threshold is the least energy that an electron has to bring for the parts at rest, with no barrier or resonance calculated, and a negative one means that the step gives out energy. Single points in PySCF, in a triple-zeta basis with diffuse functions (quadruple zeta for CCSD(T)), on ωB97X-D3(BJ) structures, with a shared spin–orbit shift and, unless the value is vertical, zero-point energy. A member may never have been made. Each ion has the lowest form that any start reached. Other isomers weren't searched for, and may lie lower. The check that follows covers only the members that are marked as within it. On 16 measured thresholds of dissociative ionisation (of halomethanes, three hydrides and three carbonyls), ωB97M-V is off by a mean of 0.25 eV (2.1%), which passes the limit of 3% that was set beforehand, as do its trends."], "members": [{"member": "e⁻ + Fe(dmbd) → Fe⁺ + dmbd + 2 e⁻", "note": "The methods disagree on the spin of Fe⁺: the quartet is lower in ωB97M-V, by up to 0.13 eV. The relaxed Fe⁺ is taken as the sextet in every method.", "ωB97M-V": 8.73, "PBE0-D3(BJ)": 8.76, "r²SCAN-D4": 9.29, "B2GP-PLYP-D3(BJ)": 8.37, "CCSD(T)": 8.78}, {"member": "e⁻ + Fe(dmbd)(CO)2 → Fe(CO)2⁺ + dmbd + 2 e⁻", "note": "The methods disagree on the spin of Fe(dmbd)(CO)2: the singlet is lower in r²SCAN-D4 and B2GP-PLYP-D3(BJ), by up to 0.96 eV. The relaxed Fe(dmbd)(CO)2 is taken as the triplet in every method. In the reference determinant of B2GP-PLYP-D3(BJ), Fe(dmbd)(CO)2 is a mixture of spins (⟨S²⟩ is 2.72, against 2.00 for a pure triplet), which makes B2GP-PLYP-D3(BJ) less sure.", "ωB97M-V": 8.24, "PBE0-D3(BJ)": 8.47, "r²SCAN-D4": 9.31, "B2GP-PLYP-D3(BJ)": 8.37}, {"member": "e⁻ + Fe(dmbd)(CO)3 → Fe(CO)3⁺ + dmbd + 2 e⁻", "note": "ωB97M-V lies 0.39 eV outside the other functionals' range for this value, so the main value is unsure. In smaller compounds of transition metals where it did so, CCSD(T) usually lay towards the others.", "ωB97M-V": 9.06, "PBE0-D3(BJ)": 9.44, "r²SCAN-D4": 10.61, "B2GP-PLYP-D3(BJ)": 11.11}], "agreement": {"margin": 0.05, "all methods": {"on_each_member's_sign": {"agree": 3, "disagree": 0}, "on_each_pair's_order": {"agree": 2, "disagree": 0, "too_close_to_tell": 1}}, "PBE0-D3(BJ) against ωB97M-V": {"on_each_member's_sign": {"agree": 3, "disagree": 0}, "on_each_pair's_order": {"agree": 3, "disagree": 0}, "mean_difference": 0.213, "mean_absolute_difference_as_percent_of_the_mean_size": 2.5, "mean_absolute_difference_in_changes_between_members_as_percent_of_their_mean_size": 42.7}, "r²SCAN-D4 against ωB97M-V": {"on_each_member's_sign": {"agree": 3, "disagree": 0}, "on_each_pair's_order": {"agree": 2, "disagree": 0, "too_close_to_tell": 1}, "mean_difference": 1.06, "mean_absolute_difference_as_percent_of_the_mean_size": 12.2, "mean_absolute_difference_in_changes_between_members_as_percent_of_their_mean_size": 120.7}, "B2GP-PLYP-D3(BJ) against ωB97M-V": {"on_each_member's_sign": {"agree": 3, "disagree": 0}, "on_each_pair's_order": {"agree": 2, "disagree": 0, "too_close_to_tell": 1}, "mean_difference": 0.607, "mean_absolute_difference_as_percent_of_the_mean_size": 9.8, "mean_absolute_difference_in_changes_between_members_as_percent_of_their_mean_size": 293.9}}}, {"quantity": "the threshold at 0 K of dissociative attachment, with the electron on what remains, in eV", "methods_and_checks": ["A threshold is the least energy that an electron has to bring for the parts at rest, with no barrier or resonance calculated, and a negative one means that the step gives out energy. Single points in PySCF, in a triple-zeta basis with diffuse functions (quadruple zeta for CCSD(T)), on ωB97X-D3(BJ) structures, with a shared spin–orbit shift and, unless the value is vertical, zero-point energy. A member may never have been made. Each ion has the lowest form that any start reached. Other isomers weren't searched for, and may lie lower. Thresholds of attachment aren't checked against measurements."], "members": [{"member": "e⁻ + Fe(dmbd) → Fe⁻ + dmbd", "note": "ωB97M-V is 0.43 eV from CCSD(T) for this value, so the main value is unsure.", "ωB97M-V": 0.55, "PBE0-D3(BJ)": 0.87, "r²SCAN-D4": 1.08, "B2GP-PLYP-D3(BJ)": 0.51, "CCSD(T)": 0.98}, {"member": "e⁻ + Fe(dmbd)(CO)2 → Fe(CO)2⁻ + dmbd", "note": "The methods disagree on the spin of Fe(dmbd)(CO)2: the singlet is lower in r²SCAN-D4 and B2GP-PLYP-D3(BJ), by up to 0.96 eV. The relaxed Fe(dmbd)(CO)2 is taken as the triplet in every method. The methods disagree on the spin of Fe(CO)2⁻: the quartet is lower in r²SCAN-D4, by up to 0.31 eV. The relaxed Fe(CO)2⁻ is taken as the doublet in every method. Its own record has more doubts.", "ωB97M-V": 1.09, "PBE0-D3(BJ)": 1.03, "r²SCAN-D4": 1.45, "B2GP-PLYP-D3(BJ)": 1.39}, {"member": "e⁻ + Fe(dmbd)(CO)3 → Fe(CO)3⁻ + dmbd", "note": "The methods disagree on the spin of Fe(CO)3⁻: the quartet is lower in B2GP-PLYP-D3(BJ), by up to 0.21 eV. The relaxed Fe(CO)3⁻ is taken as the doublet in every method. The double hybrid lies 1.24 eV outside the other functionals' range for this value. Either side may be wrong, as where one determinant describes a species badly. Its own record has more doubts.", "ωB97M-V": 1.08, "PBE0-D3(BJ)": 0.81, "r²SCAN-D4": 0.86, "B2GP-PLYP-D3(BJ)": 2.32}], "agreement": {"margin": 0.05, "all methods": {"on_each_member's_sign": {"agree": 3, "disagree": 0}, "on_each_pair's_order": {"agree": 1, "disagree": 2}}, "PBE0-D3(BJ) against ωB97M-V": {"on_each_member's_sign": {"agree": 3, "disagree": 0}, "on_each_pair's_order": {"agree": 1, "disagree": 1, "too_close_to_tell": 1}, "mean_difference": -0.00333, "mean_absolute_difference_as_percent_of_the_mean_size": 23.9, "mean_absolute_difference_in_changes_between_members_as_percent_of_their_mean_size": 109.3}, "r²SCAN-D4 against ωB97M-V": {"on_each_member's_sign": {"agree": 3, "disagree": 0}, "on_each_pair's_order": {"agree": 1, "disagree": 1, "too_close_to_tell": 1}, "mean_difference": 0.223, "mean_absolute_difference_as_percent_of_the_mean_size": 40.8, "mean_absolute_difference_in_changes_between_members_as_percent_of_their_mean_size": 138.9}, "B2GP-PLYP-D3(BJ) against ωB97M-V": {"on_each_member's_sign": {"agree": 3, "disagree": 0}, "on_each_pair's_order": {"agree": 2, "disagree": 0, "too_close_to_tell": 1}, "mean_difference": 0.5, "mean_absolute_difference_as_percent_of_the_mean_size": 58.1, "mean_absolute_difference_in_changes_between_members_as_percent_of_their_mean_size": 237.0}}}]}